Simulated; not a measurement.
{"formula": "Nb2NiGa3", "space_group": "P6_3/mmc", "property": "plasma frequency and Fermi velocity", "method": {"name": "r²SCAN", "program": "The DFT code and BoltzTraP2 26.3.1", "known_error": "In our tests on 28 metals, its plasma frequencies missed the measured ones by 13% in the median and were mostly too high, most of all in the magnets Fe and FeSn, at 1.7 and 2.6 times the measured."}, "notes": ["BoltzTraP2 interpolated the bands from 4536 irreducible k-points. The sums over the Fermi surface are at 300 K, without spin–orbit coupling. The plasma frequency is Drude's, unscreened. All electrons are taken to have one mean free path λ, which isn't calculated. Correlations that make electrons heavier are left out."], "structure": {"cell": {"a": 5.078, "c": 7.806}, "sites": [["Nb", "4f", "1/3", "2/3", 0.0694], ["Ni", "2a", 0, 0, 0], ["Ga", "6h", 0.8313, 0.6626, 0.25]], "relaxed_in": "r²SCAN", "starting_structure": "a calculated one from the Alexandria database"}, "values": {"plasma_frequency_eV": 3.03, "rms_fermi_velocity_1e5_m_per_s": 4.03, "resistivity_times_mean_free_path_1e-16_ohm_m2": 22.9, "lowest_plasma_frequency_eV": 2.38, "highest_plasma_frequency_eV": 4.02, "resistivity_times_mean_free_path_along_best_axis_1e-16_ohm_m2": 13.5, "resistivity_times_mean_free_path_along_worst_axis_1e-16_ohm_m2": 35.1}, "ground_state": {"method": "r²SCAN", "program": "dft", "energy_above_hull_meV_per_atom": 0, "magnetic_order": "none"}, "notes_on_the_results": {"notes": ["The plasma frequency is 2.38 eV in the ab plane and 4.02 along c, with a root mean square of 3.03. On their own k-mesh, these sums have 0.31 states per eV and atom at the Fermi level.", "The resistivity times λ is 35.1 × 10⁻¹⁶ Ω m² in the ab plane and 13.5 along c, with a harmonic mean of 22.9."]}, "run_times": {"this_property": ["r²SCAN single point with band energies (12 atoms, 320 k-points, bands at 48 k-points): 17 s on 4 vCPUs (AMD EPYC).", "r²SCAN single point with band energies, 13 runs (12 atoms, 320 k-points): from 10 s (bands at 105 k-points) to 40 s (bands at 1,512 k-points) on 16 vCPUs (AMD EPYC), summing to 5.1 min.", "BoltzTraP2, band interpolation and Boltzmann transport, 5 runs (12 atoms, 5 bands): from 3 s (259 irreducible k-points) to 31 s (1,651 irreducible k-points) on 4 vCPUs (AMD EPYC), summing to 49 s.", "BoltzTraP2, band interpolation and Boltzmann transport (12 atoms, 5 bands, 4,536 irreducible k-points): 2.5 min on 32 vCPUs (AMD EPYC).", "Together these used 2.7 vCPU-hours."]}}